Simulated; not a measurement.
{"formula": "Mn3Sn", "space_group": "P6_3/mmc", "property": "optical response and colour of a metal", "method": {"name": "r²SCAN", "program": "dft", "known_error": "In our tests on 21 metals, its reflectance near 633 nm missed the measured one by 4 percentage points in the median, but by 19 to 28 in copper, TiN and AuAl₂, and in an earlier test by 38 in VN."}, "notes": ["The spectrum is that of independent particles, without local fields or spin–orbit coupling. The free electrons' damping isn't calculated, but taken as 0.1 eV. The transitions between bands are smeared by 0.1 eV, and their lifetimes, which would smooth peaks and dips, are left out.", "A reflectance is a flat surface's at normal incidence, and the colour is that of its mirror reflection in daylight. They and ε are means over polarisations. The film is free-standing and has that mean ε, and the sunlight is AM1.5G. The sphere is far smaller than the wavelength, and a value for a range is a mean over photon energy.", "These are the figures of the magnetic order that is given, and can change much with that order. The plasma energy and colour can be far off if the moments are false. Its magnetic order, with its orbitals, has less symmetry than the structure, and so adds to any difference between polarisations. Domains, or warmth, would average that part out.", "The lowest plasmon is taken as the first energy at which ε₁ rises through zero with an ε₂ under 2, or under 5 if that zero is sharp. The strongest peak of energy loss can lie far higher. Over 8 eV ε₁ often grazes zero, so the plasmon can be many eV wide, and another zero could have counted. Its energy hasn't been tested against measurement.", "The remaining notes are on the crystal's structure and ground state.", "A real form can lie above another if it is made at high pressure or temperature. DFT can also misrank two forms, as r²SCAN puts rutile above anatase, and hcp Co above bcc.", "r²SCAN can give a metal moments that are too large, or that the real one lacks, and can choose the wrong order.", "r²SCAN's large moments on Mn made several metals' volumes over 5% too large in our tests."], "caution": "The crystal's structure or ground state is in some doubt; see the notes after the results.", "values": {"unscreened_plasma_energy_of_free_electrons_eV": 1.93, "polarisation_of_plasmon_and_onset": "along c", "lowest_plasmon_eV": 15.44, "interband_onset_eV": null, "reflectance_percent": {"450 nm": 46, "550 nm": 50, "633 nm": 54, "650 nm": 55}, "permittivity_at_633_nm": {"ε1": -1.6, "ε2": 19}, "interband_ε2": {"0.5 eV": 85, "0.75 eV": 53, "1 eV": 33, "1.25 eV": 27, "1.5 eV": 24, "2 eV": 18, "3 eV": 12, "5 eV": 9.2}, "plasmonic_quality_−ε1/ε2_at_633_nm": 0.08, "colour_CIELAB": {"L*": 76, "a*": 2, "b*": 4, "C*": 5}, "sunlight_absorbed_by_an_opaque_piece_percent": 44, "daylight_through_a_10_nm_film_percent": 28, "width_of_hyperbolic_range_eV": null, "absorption_of_a_small_sphere_in_water_um2_per_um3": {"400 to 700 nm": 17, "700 to 1350 nm": 5.6}, "mean_interband_ε2_from_800_to_2500_nm": 40}, "structure": {"cell": {"a": 5.743, "c": 4.621}, "sites": [["Mn", "6h", 0.8381, 0.6762, 0.25], ["Sn", "2c", "1/3", "2/3", 0.25]], "relaxed_in": "r²SCAN", "starting_structure": "a measured one from the Crystallography Open Database"}, "ground_state": {"method": "r²SCAN", "program": "dft", "energy_above_hull_meV_per_atom": 17, "magnetic_order": "antiferromagnetic"}, "notes_on_the_results": {"notes": ["The plasmon is given for light polarised along c, where the crystal conducts best. That polarisation's ε₁ first rises through zero at 2.77 eV, but with an ε₂ of 13 that is too damped to count as a plasmon. The lowest zero that is sharp, or has little loss, is the plasmon at 15.44 eV.", "For light polarised along c, the ε₂ of the transitions between bands is already over 1 at 0.3 eV, the lowest energy that is looked at, so no onset is given. A clear window, in which it stays under 1 just above the plasmon, is looked for only where the plasmon lies under 5 eV.", "At 633 nm, by axis, ε is −0.53 + 19i across c and −3.6 + 18i along c. Depending on the polarisation, it reflects 54% across c and 56% along c, a contrast of 3 points by the unrounded values.", "The absorption of a small sphere of it in water has no strong, clear peak between 0.5 and 5 eV, but rises to 55 μm² per μm³ by 5 eV. The sphere's plasmon needs ε₁ near −3.5 and a small ε₂.", "From 1.36 eV to 1.98 eV, ε₁ is negative for one polarisation and positive for another, and that is the widest of several such stretches. But to count as hyperbolic it has to be larger in size than ε₂ in both, and no such range is 0.05 eV wide. Within that stretch it comes nearest at 1.60 eV, where ε is 0.30 + 22i across c and −4.1 + 24i along c.", "The order of its spins splits polarisations that the structure makes alike, so its contrast between polarisations and any hyperbolic range may owe something to that order, and aren't given as values.", "The remaining notes are on the crystal's structure and ground state.", "The crystal lies 17 meV per atom above another structure of this formula, one built by analogy with a form of Ni₃Sn, in space group Pm-3m.", "A non-collinear magnetic order, of which none was calculated, is likely to be lower.", "In its magnetic order, a distortion strains the crystal by up to 0.4% and shifts atoms by up to 0.04 Å, which is averaged out in the structure that is given."]}, "run_times": {"this_property": ["r²SCAN single point with independent-particle optics (16 atoms, 550 k-points, 139 empty bands, spin-polarised): 2.3 h on 16 vCPUs (Intel Xeon)."]}}